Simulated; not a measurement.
{"material": "amorphous Al₀.₅Zr₀.₅O₁.₅N₀.₁₇ on 4H-SiC", "family": "amorphous insulators on GaN and silicon carbide", "design": {"channel": "4H-SiC", "host": "Zr", "guest": "Al", "share": 0.5, "nitrogen": 0.1}, "what": "one periodic stack of amorphous Al₀.₅Zr₀.₅O₁.₅N₀.₁₇ and 4H-SiC(0001), with two interfaces", "formula": "Al20Zr20C120H24N8O70Si120", "method": "Quenched from the melt with the learned potential PET-MAD, and partly relaxed in r²SCAN with the channel's inner planes held. The barriers use this stack's line-up, HSE06 edges for the channel, and dielectric-dependent PBE0 edges for the vibrating glass. The channel is two mirrored halves, whose backs are capped with hydrogen and face each other across a gap.", "check_against_measurements": {"summary": "Barriers for holes were compared with 18 photoemission values from three groups, mostly of simple oxides on GaN. A change of insulator within one group's values was 0.63 eV off, against 1.03 eV for predicting no change, but among the metal oxides alone it was hardly better than predicting no change. Barriers for electrons failed the same check (1.6 eV off, no better than no change), and oxynitrides, the interface's own dipole and the other properties are unchecked.", "properties": {"barrier for holes": {"bar": "missed, with an error in a change of 0.63 eV, where 0.5 was allowed and predicting no change gives 1.03", "least_change_taken_as_resolved": "0.65 eV"}}, "failed": {"barrier for electrons": "an error in a change of 1.63 eV, against a bar of 0.50 and 1.60 for predicting no change"}}, "known_limit": "Against 12 measured cases on GaN and SiC, ten of this method's conduction edges were within about 0.8 eV, as often high as low. MgO's was about 3 eV too low, and that of an oxide of Al and Ti 1.5 eV too high. So a change in the barrier for electrons between insulators was no better than predicting none.", "caveats": ["By our own rule, a cell is partly crystallised if its cations' strongest Bragg peak is over half a perfect crystal's. Glassy ones have 0.15 to 0.4 of it, and some lie between.", "The hybrid's gaps of these glasses can miss those of real films by about 2 eV either way. Silica's is 9.9 eV against a measured 8.9 (Afanas'ev and Stesmans, 2000), and MgO's barriers on GaN are 2.3 eV for holes and 0.1 for electrons, against a measured 1.2 and 2.8 (Supardan and colleagues, 2019)."], "against_photoemission": "This very pair wasn't compared. In the check's Al₂O₃ on 4H-SiC, the insulator's conduction edge over the channel's valence edge is 0.82 eV below one group's measured value, and the barrier for holes is 0.71 eV above one group's measured value. In the check's Al₂Hf₂O₇ on 4H-SiC, the insulator's conduction edge over the channel's valence edge is 0.24 eV below one group's measured value, and the barrier for holes is 1.01 eV above one group's measured value. Nitrogen moves the valence edge, and this design may miss by another amount.", "quench_ps": 14.1, "partly_crystallised": false, "strongest_bragg_peak_of_the_cations": 0.173, "barriers_ev": {"electrons": 0.361, "holes": 1.866}, "r2scan_gap_at_one_k_point_ev": 2.542, "largest_force_left_ev_angstrom": 0.045, "structure_from_learned_potential": {"lattice_angstrom": [[9.228, 5.328, 0.0], [-9.228, 5.328, 0.0], [0.0, 0.0, 46.065]], "sites_fractional": [["Si", 0.0014, 0.5028, 0.5954], ["Si", 0.1706, 0.8382, 0.5952], ["Si", 0.0053, 0.0073, 0.5946], ["Si", 0.1671, 0.3387, 0.5944], ["Si", 0.3385, 0.6732, 0.5954], ["Si", 0.3362, 0.1742, 0.5963], ["Si", 0.5038, 0.5023, 0.5945], ["Si", 0.6671, 0.8401, 0.5949], ["Si", 0.4989, 0.0085, 0.5959], ["Si", 0.6698, 0.338, 0.5949], ["Si", 0.837, 0.6747, 0.5942], ["Si", 0.8344, 0.1693, 0.5944], ["C", 0.1688, 0.6689, 0.582], ["C", 0.3331, 0.0057, 0.5814], ["C", 0.1695, 0.1729, 0.5811], ["C", 0.3372, 0.5052, 0.582], ["C", 0.5017, 0.8403, 0.5817], ["C", 0.5028, 0.3372, 0.581], ["C", 0.668, 0.6722, 0.5816], ["C", 0.8357, 0.0028, 0.5816], ["C", 0.6683, 0.1705, 0.5811], ["C", 0.8371, 0.5064, 0.5818], ["C", 0.0037, 0.8389, 0.5812], ["C", 0.0004, 0.3375, 0.581], ["Si", 0.1669, 0.6669, 0.5406], ["Si", 0.3333, 0.0012, 0.5406], ["Si", 0.1673, 0.1675, 0.5403], ["Si", 0.334, 0.5008, 0.5405], ["Si", 0.5001, 0.8346, 0.5405], ["Si", 0.5001, 0.3334, 0.5403], ["Si", 0.6667, 0.6675, 0.5403], ["Si", 0.8336, 0.0003, 0.5403], ["Si", 0.6665, 0.1671, 0.5404], ["Si", 0.8342, 0.501, 0.5404], ["Si", 0.001, 0.8345, 0.5402], ["Si", 0.9998, 0.3342, 0.5402], ["C", 0.1667, 0.5, 0.5267], ["C", 0.3333, 0.8333, 0.5267], ["C", 0.1667, 1.0, 0.5267], ["C", 0.3333, 0.3333, 0.5267], ["C", 0.5, 0.6667, 0.5267], ["C", 0.5, 0.1667, 0.5267], ["C", 0.6667, 0.5, 0.5267], ["C", 0.8333, 0.8333, 0.5267], ["C", 0.6667, 1.0, 0.5267], ["C", 0.8333, 0.3333, 0.5267], ["C", 0.0, 0.6667, 0.5267], ["C", 0.0, 0.1667, 0.5267], ["Si", 0.1667, 0.5, 0.4856], ["Si", 0.3333, 0.8333, 0.4856], ["Si", 0.1667, 1.0, 0.4856], ["Si", 0.3333, 0.3333, 0.4856], ["Si", 0.5, 0.6667, 0.4856], ["Si", 0.5, 0.1667, 0.4856], ["Si", 0.6667, 0.5, 0.4856], ["Si", 0.8333, 0.8333, 0.4856], ["Si", 0.6667, 1.0, 0.4856], ["Si", 0.8333, 0.3333, 0.4856], ["Si", 0.0, 0.6667, 0.4856], ["Si", 0.0, 0.1667, 0.4856], ["C", 0.1667, 0.6667, 0.4719], ["C", 0.3333, 0.0, 0.4719], ["C", 0.1667, 0.1667, 0.4719], ["C", 0.3333, 0.5, 0.4719], ["C", 0.5, 0.8333, 0.4719], ["C", 0.5, 0.3333, 0.4719], ["C", 0.6667, 0.6667, 0.4719], ["C", 0.8333, 0.0, 0.4719], ["C", 0.6667, 0.1667, 0.4719], ["C", 0.8333, 0.5, 0.4719], ["C", 0.0, 0.8333, 0.4719], ["C", 0.0, 0.3333, 0.4719], ["Si", 0.1667, 0.6667, 0.4309], ["Si", 0.3333, 0.0, 0.4309], ["Si", 0.1667, 0.1667, 0.4309], ["Si", 0.3333, 0.5, 0.4309], ["Si", 0.5, 0.8333, 0.4309], ["Si", 0.5, 0.3333, 0.4309], ["Si", 0.6667, 0.6667, 0.4309], ["Si", 0.8333, 0.0, 0.4309], ["Si", 0.6667, 0.1667, 0.4309], ["Si", 0.8333, 0.5, 0.4309], ["Si", 0.0, 0.8333, 0.4309], ["Si", 0.0, 0.3333, 0.4309], ["C", 1.0, 0.5, 0.4174], ["C", 0.1667, 0.8333, 0.4174], ["C", 0.0, 0.0, 0.4174], ["C", 0.1667, 0.3333, 0.4174], ["C", 0.3333, 0.6667, 0.4174], ["C", 0.3333, 0.1667, 0.4174], ["C", 0.5, 0.5, 0.4174], ["C", 0.6667, 0.8333, 0.4174], ["C", 0.5, 1.0, 0.4174], ["C", 0.6667, 0.3333, 0.4174], ["C", 0.8333, 0.6667, 0.4174], ["C", 0.8333, 0.1667, 0.4174], ["Si", 1.0, 0.5, 0.3763], ["Si", 0.1667, 0.8333, 0.3763], ["Si", 0.0, 0.0, 0.3763], ["Si", 0.1667, 0.3333, 0.3763], ["Si", 0.3333, 0.6667, 0.3763], ["Si", 0.3333, 0.1667, 0.3763], ["Si", 0.5, 0.5, 0.3763], ["Si", 0.6667, 0.8333, 0.3763], ["Si", 0.5, 1.0, 0.3763], ["Si", 0.6667, 0.3333, 0.3763], ["Si", 0.8333, 0.6667, 0.3763], ["Si", 0.8333, 0.1667, 0.3763], ["C", 0.1667, 0.6667, 0.3626], ["C", 0.3333, 0.0, 0.3626], ["C", 0.1667, 0.1667, 0.3626], ["C", 0.3333, 0.5, 0.3626], ["C", 0.5, 0.8333, 0.3626], ["C", 0.5, 0.3333, 0.3626], ["C", 0.6667, 0.6667, 0.3626], ["C", 0.8333, 0.0, 0.3626], ["C", 0.6667, 0.1667, 0.3626], ["C", 0.8333, 0.5, 0.3626], ["C", 0.0, 0.8333, 0.3626], ["C", 0.0, 0.3333, 0.3626], ["H", 0.1667, 0.6667, 0.3393], ["H", 0.3333, 0.0, 0.3393], ["H", 0.1667, 0.1667, 0.3393], ["H", 0.3333, 0.5, 0.3393], ["H", 0.5, 0.8333, 0.3393], ["H", 0.5, 0.3333, 0.3393], ["H", 0.6667, 0.6667, 0.3393], ["H", 0.8333, 0.0, 0.3393], ["H", 0.6667, 0.1667, 0.3393], ["H", 0.8333, 0.5, 0.3393], ["H", 0.0, 0.8333, 0.3393], ["H", 0.0, 0.3333, 0.3393], ["Si", 0.0029, 0.5003, 0.9993], ["Si", 0.166, 0.8286, 0.9997], ["Si", 0.0027, 0.0012, 0.003], ["Si", 0.1656, 0.3293, 0.0011], ["Si", 0.3357, 0.6664, 0.0008], ["Si", 0.3351, 0.1661, 0.9996], ["Si", 0.4998, 0.4974, 0.0008], ["Si", 0.6651, 0.8369, 0.9965], ["Si", 0.5024, 0.0026, 0.999], ["Si", 0.6731, 0.336, 0.0008], ["Si", 0.8349, 0.67, 0.999], ["Si", 0.8394, 0.1634, 0.9979], ["C", 0.1684, 0.6654, 0.0137], ["C", 0.3331, 0.9983, 0.0126], ["C", 0.1701, 0.1668, 0.0147], ["C", 0.3336, 0.4978, 0.014], ["C", 0.5009, 0.8352, 0.0131], ["C", 0.5031, 0.3324, 0.014], ["C", 0.666, 0.6682, 0.0118], ["C", 0.8333, 0.9982, 0.0135], ["C", 0.6727, 0.1676, 0.0126], ["C", 0.8372, 0.5036, 0.0132], ["C", 0.0019, 0.8329, 0.0144], ["C", 0.9997, 0.3318, 0.0131], ["Si", 0.1669, 0.6666, 0.0546], ["Si", 0.3332, 0.9995, 0.0541], ["Si", 0.1676, 0.1669, 0.0552], ["Si", 0.3334, 0.4997, 0.0549], ["Si", 0.5005, 0.8339, 0.0541], ["Si", 0.5005, 0.3331, 0.0548], ["Si", 0.6666, 0.6676, 0.0538], ["Si", 0.8324, 0.9995, 0.0544], ["Si", 0.6682, 0.1667, 0.0541], ["Si", 0.8341, 0.5009, 0.0544], ["Si", 0.0002, 0.8329, 0.0549], ["Si", 0.9992, 0.3327, 0.0543], ["C", 0.1667, 0.5, 0.0682], ["C", 0.3333, 0.8333, 0.0682], ["C", 0.1667, 1.0, 0.0682], ["C", 0.3333, 0.3333, 0.0682], ["C", 0.5, 0.6667, 0.0682], ["C", 0.5, 0.1667, 0.0682], ["C", 0.6667, 0.5, 0.0682], ["C", 0.8333, 0.8333, 0.0682], ["C", 0.6667, 1.0, 0.0682], ["C", 0.8333, 0.3333, 0.0682], ["C", 0.0, 0.6667, 0.0682], ["C", 0.0, 0.1667, 0.0682], ["Si", 0.1667, 0.5, 0.1093], ["Si", 0.3333, 0.8333, 0.1093], ["Si", 0.1667, 1.0, 0.1093], ["Si", 0.3333, 0.3333, 0.1093], ["Si", 0.5, 0.6667, 0.1093], ["Si", 0.5, 0.1667, 0.1093], ["Si", 0.6667, 0.5, 0.1093], ["Si", 0.8333, 0.8333, 0.1093], ["Si", 0.6667, 1.0, 0.1093], ["Si", 0.8333, 0.3333, 0.1093], ["Si", 0.0, 0.6667, 0.1093], ["Si", 0.0, 0.1667, 0.1093], ["C", 0.1667, 0.6667, 0.123], ["C", 0.3333, 0.0, 0.123], ["C", 0.1667, 0.1667, 0.123], ["C", 0.3333, 0.5, 0.123], ["C", 0.5, 0.8333, 0.123], ["C", 0.5, 0.3333, 0.123], ["C", 0.6667, 0.6667, 0.123], ["C", 0.8333, 0.0, 0.123], ["C", 0.6667, 0.1667, 0.123], ["C", 0.8333, 0.5, 0.123], ["C", 0.0, 0.8333, 0.123], ["C", 0.0, 0.3333, 0.123], ["Si", 0.1667, 0.6667, 0.164], ["Si", 0.3333, 0.0, 0.164], ["Si", 0.1667, 0.1667, 0.164], ["Si", 0.3333, 0.5, 0.164], ["Si", 0.5, 0.8333, 0.164], ["Si", 0.5, 0.3333, 0.164], ["Si", 0.6667, 0.6667, 0.164], ["Si", 0.8333, 0.0, 0.164], ["Si", 0.6667, 0.1667, 0.164], ["Si", 0.8333, 0.5, 0.164], ["Si", 0.0, 0.8333, 0.164], ["Si", 0.0, 0.3333, 0.164], ["C", 1.0, 0.5, 0.1775], ["C", 0.1667, 0.8333, 0.1775], ["C", 0.0, 0.0, 0.1775], ["C", 0.1667, 0.3333, 0.1775], ["C", 0.3333, 0.6667, 0.1775], ["C", 0.3333, 0.1667, 0.1775], ["C", 0.5, 0.5, 0.1775], ["C", 0.6667, 0.8333, 0.1775], ["C", 0.5, 1.0, 0.1775], ["C", 0.6667, 0.3333, 0.1775], ["C", 0.8333, 0.6667, 0.1775], ["C", 0.8333, 0.1667, 0.1775], ["Si", 1.0, 0.5, 0.2186], ["Si", 0.1667, 0.8333, 0.2186], ["Si", 0.0, 0.0, 0.2186], ["Si", 0.1667, 0.3333, 0.2186], ["Si", 0.3333, 0.6667, 0.2186], ["Si", 0.3333, 0.1667, 0.2186], ["Si", 0.5, 0.5, 0.2186], ["Si", 0.6667, 0.8333, 0.2186], ["Si", 0.5, 1.0, 0.2186], ["Si", 0.6667, 0.3333, 0.2186], ["Si", 0.8333, 0.6667, 0.2186], ["Si", 0.8333, 0.1667, 0.2186], ["C", 0.1667, 0.6667, 0.2323], ["C", 0.3333, 0.0, 0.2323], ["C", 0.1667, 0.1667, 0.2323], ["C", 0.3333, 0.5, 0.2323], ["C", 0.5, 0.8333, 0.2323], ["C", 0.5, 0.3333, 0.2323], ["C", 0.6667, 0.6667, 0.2323], ["C", 0.8333, 0.0, 0.2323], ["C", 0.6667, 0.1667, 0.2323], ["C", 0.8333, 0.5, 0.2323], ["C", 0.0, 0.8333, 0.2323], ["C", 0.0, 0.3333, 0.2323], ["H", 0.1667, 0.6667, 0.2556], ["H", 0.3333, 0.0, 0.2556], ["H", 0.1667, 0.1667, 0.2556], ["H", 0.3333, 0.5, 0.2556], ["H", 0.5, 0.8333, 0.2556], ["H", 0.5, 0.3333, 0.2556], ["H", 0.6667, 0.6667, 0.2556], ["H", 0.8333, 0.0, 0.2556], ["H", 0.6667, 0.1667, 0.2556], ["H", 0.8333, 0.5, 0.2556], ["H", 0.0, 0.8333, 0.2556], ["H", 0.0, 0.3333, 0.2556], ["O", 0.0114, 0.9172, 0.9163], ["Al", 0.5002, 0.3259, 0.9491], ["O", 0.1899, 0.0268, 0.6778], ["O", 0.8599, 0.2913, 0.7476], ["N", 0.3457, 0.1909, 0.6336], ["O", 0.0199, 0.5928, 0.7401], ["O", 0.6309, 0.5006, 0.6822], ["O", 0.6609, 0.8571, 0.9619], ["O", 0.9004, 0.5435, 0.9137], ["O", 0.49, 0.8624, 0.9069], ["O", 0.2918, 0.6492, 0.866], ["O", 0.5769, 0.3626, 0.9157], ["Zr", 0.2159, 0.4241, 0.876], ["Al", 0.0068, 0.8461, 0.9507], ["Zr", 0.6276, 0.7663, 0.8927], ["N", 0.7954, 0.502, 0.7878], ["O", 0.5958, 0.9295, 0.7966], ["O", 0.1564, 0.2791, 0.9107], ["Al", 0.5235, 0.3457, 0.651], ["Al", 0.3768, 0.4596, 0.8128], ["O", 0.459, 0.1254, 0.7319], ["Al", 0.6126, 0.3622, 0.7788], ["N", 0.6779, 0.3485, 0.6319], ["Zr", 0.3941, 0.5872, 0.7085], ["O", 0.5161, 0.0205, 0.9639], ["O", 0.0052, 0.5018, 0.9642], ["Al", 0.6313, 0.7945, 0.8124], ["Zr", 0.9717, 0.7428, 0.8842], ["Al", 0.3568, 0.0439, 0.658], ["O", 0.0195, 0.7416, 0.8], ["Zr", 0.2072, 0.7508, 0.7245], ["O", 0.1919, 0.3328, 0.7978], ["Al", 0.8478, 0.6959, 0.7798], ["O", 0.593, 0.193, 0.7867], ["O", 0.7912, 0.9734, 0.9102], ["O", 0.3522, 0.8706, 0.8288], ["N", 0.2515, 0.1883, 0.7405], ["O", 0.1903, 0.5528, 0.9163], ["O", 0.6483, 0.3905, 0.7378], ["Zr", 0.0535, 0.033, 0.7223], ["N", 0.0263, 0.3333, 0.8536], ["N", 0.1686, 0.8311, 0.6327], ["O", 0.8187, 0.3952, 0.695], ["N", 0.4909, 0.0145, 0.6326], ["Al", 0.2669, 0.2418, 0.7783], ["O", 0.9149, 0.552, 0.8542], ["O", 0.3515, 0.8753, 0.6808], ["O", 0.2097, 0.5875, 0.6955], ["O", 0.0235, 0.1361, 0.6899], ["O", 0.7013, 0.1975, 0.8438], ["Al", 0.6725, 0.123, 0.8096], ["Al", 0.0264, 0.3181, 0.8139], ["O", 0.8519, 0.1479, 0.9619], ["Al", 0.7428, 0.3821, 0.927], ["O", 0.1423, 0.8107, 0.9639], ["O", 0.151, 0.9051, 0.7315], ["Al", 0.406, 0.7491, 0.8382], ["Zr", 0.1985, 0.9054, 0.8176], ["O", 0.0221, 0.4728, 0.7992], ["O", 0.8391, 0.6974, 0.6301], ["O", 0.0185, 0.0148, 0.6307], ["Zr", 0.1778, 0.6649, 0.6565], ["Zr", 0.8335, 0.5943, 0.7094], ["O", 0.4876, 0.2152, 0.6801], ["Al", 0.4952, 0.896, 0.762], ["Zr", 0.554, 0.9248, 0.6619], ["O", 0.1616, 0.3176, 0.9655], ["Al", 0.3004, 0.0356, 0.7535], ["Al", 0.9338, 0.5623, 0.8167], ["O", 0.0009, 0.4966, 0.6327], ["Al", 0.9233, 0.4576, 0.766], ["Zr", 0.9885, 0.1031, 0.9302], ["O", 0.3474, 0.1801, 0.9643], ["O", 0.4524, 0.3742, 0.7903], ["Zr", 0.6535, 0.0307, 0.9333], ["O", 0.6687, 0.3462, 0.9649], ["O", 0.4021, 0.7427, 0.7371], ["O", 0.0401, 0.7022, 0.6859], ["O", 0.3333, 0.378, 0.6849], ["O", 0.7595, 0.7649, 0.7993], ["O", 0.5452, 0.7333, 0.6823], ["Zr", 0.1773, 0.2144, 0.6593], ["O", 0.3264, 0.8896, 0.7658], ["O", 0.4481, 0.5793, 0.9063], ["Zr", 0.0222, 0.8565, 0.6572], ["O", 0.7739, 0.7166, 0.8827], ["O", 0.6589, 0.8395, 0.6314], ["O", 0.0949, 0.8832, 0.8538], ["O", 0.8383, 0.1715, 0.6297], ["O", 0.4601, 0.4963, 0.7354], ["O", 0.3334, 0.6509, 0.9654], ["Zr", 0.3133, 0.4881, 0.9414], ["Zr", 0.843, 0.3299, 0.871], ["N", 0.7634, 0.234, 0.9108], ["O", 0.5213, 0.5019, 0.6308], ["O", 0.8462, 0.7155, 0.7422], ["O", 0.592, 0.8114, 0.8502], ["O", 0.8434, 0.7779, 0.6851], ["O", 0.0142, 0.0027, 0.9669], ["O", 0.8508, 0.6928, 0.9639], ["O", 0.4395, 0.6477, 0.8096], ["O", 0.2501, 0.0754, 0.7905], ["O", 0.6565, 0.0278, 0.7439], ["Al", 0.8327, 0.1221, 0.7611], ["O", 0.8588, 0.1717, 0.7987], ["Zr", 0.808, 0.3065, 0.6552], ["Zr", 0.6685, 0.6763, 0.6577], ["Zr", 0.6697, 0.2084, 0.7208], ["O", 0.1574, 0.7618, 0.9074], ["O", 0.4829, 0.4753, 0.9645], ["O", 0.937, 0.0479, 0.7525], ["Zr", 0.4408, 0.315, 0.716], ["Al", 0.0682, 0.6079, 0.9332], ["O", 0.3402, 0.6788, 0.6314], ["Al", 0.3055, 0.736, 0.9], ["O", 0.3503, 0.4168, 0.8489], ["O", 0.6889, 0.1131, 0.6828], ["O", 0.161, 0.3396, 0.6296]]}, "structure_after_r2scan": {"lattice_angstrom": [[9.228, 5.328, 0.0], [-9.228, 5.328, 0.0], [0.0, 0.0, 46.065]], "sites_fractional": [["Si", 0.9975, 0.4975, 0.5951], ["Si", 0.1685, 0.8345, 0.5951], ["Si", 0.0021, 0.0026, 0.5941], ["Si", 0.1646, 0.3353, 0.5942], ["Si", 0.3365, 0.6692, 0.595], ["Si", 0.3337, 0.1703, 0.5962], ["Si", 0.5011, 0.4984, 0.5946], ["Si", 0.6644, 0.8361, 0.5947], ["Si", 0.4963, 0.0039, 0.5956], ["Si", 0.6667, 0.3335, 0.5953], ["Si", 0.8335, 0.6706, 0.5941], ["Si", 0.8326, 0.1661, 0.5943], ["C", 0.1664, 0.6652, 0.5821], ["C", 0.331, 0.0025, 0.5812], ["C", 0.1671, 0.1695, 0.5812], ["C", 0.3351, 0.5016, 0.582], ["C", 0.4997, 0.8366, 0.5815], ["C", 0.5006, 0.3338, 0.5811], ["C", 0.6654, 0.6686, 0.5815], ["C", 0.8332, 0.9994, 0.5816], ["C", 0.6663, 0.1673, 0.5811], ["C", 0.8338, 0.5027, 0.5819], ["C", 0.0012, 0.8348, 0.5811], ["C", 0.9984, 0.334, 0.5808], ["Si", 0.1664, 0.6662, 0.5405], ["Si", 0.3328, 0.0007, 0.5405], ["Si", 0.167, 0.1669, 0.5403], ["Si", 0.3338, 0.5002, 0.5405], ["Si", 0.4999, 0.8341, 0.5404], ["Si", 0.4998, 0.3328, 0.5403], ["Si", 0.6662, 0.6669, 0.5402], ["Si", 0.8331, 0.9997, 0.5403], ["Si", 0.6662, 0.1666, 0.5404], ["Si", 0.8335, 0.5003, 0.5405], ["Si", 0.0006, 0.8337, 0.5402], ["Si", 0.9995, 0.3335, 0.5401], ["C", 0.1667, 0.5, 0.5267], ["C", 0.3333, 0.8333, 0.5267], ["C", 0.1667, 1.0, 0.5267], ["C", 0.3333, 0.3333, 0.5267], ["C", 0.5, 0.6667, 0.5267], ["C", 0.5, 0.1667, 0.5267], ["C", 0.6667, 0.5, 0.5267], ["C", 0.8333, 0.8333, 0.5267], ["C", 0.6667, 1.0, 0.5267], ["C", 0.8333, 0.3333, 0.5267], ["C", 0.0, 0.6667, 0.5267], ["C", 0.0, 0.1667, 0.5267], ["Si", 0.1667, 0.5, 0.4856], ["Si", 0.3333, 0.8333, 0.4856], ["Si", 0.1667, 1.0, 0.4856], ["Si", 0.3333, 0.3333, 0.4856], ["Si", 0.5, 0.6667, 0.4856], ["Si", 0.5, 0.1667, 0.4856], ["Si", 0.6667, 0.5, 0.4856], ["Si", 0.8333, 0.8333, 0.4856], ["Si", 0.6667, 1.0, 0.4856], ["Si", 0.8333, 0.3333, 0.4856], ["Si", 0.0, 0.6667, 0.4856], ["Si", 0.0, 0.1667, 0.4856], ["C", 0.1667, 0.6667, 0.4719], ["C", 0.3333, 0.0, 0.4719], ["C", 0.1667, 0.1667, 0.4719], ["C", 0.3333, 0.5, 0.4719], ["C", 0.5, 0.8333, 0.4719], ["C", 0.5, 0.3333, 0.4719], ["C", 0.6667, 0.6667, 0.4719], ["C", 0.8333, 0.0, 0.4719], ["C", 0.6667, 0.1667, 0.4719], ["C", 0.8333, 0.5, 0.4719], ["C", 0.0, 0.8333, 0.4719], ["C", 0.0, 0.3333, 0.4719], ["Si", 0.1667, 0.6667, 0.4309], ["Si", 0.3333, 0.0, 0.4309], ["Si", 0.1667, 0.1667, 0.4309], ["Si", 0.3333, 0.5, 0.4309], ["Si", 0.5, 0.8333, 0.4309], ["Si", 0.5, 0.3333, 0.4309], ["Si", 0.6667, 0.6667, 0.4309], ["Si", 0.8333, 0.0, 0.4309], ["Si", 0.6667, 0.1667, 0.4309], ["Si", 0.8333, 0.5, 0.4309], ["Si", 0.0, 0.8333, 0.4309], ["Si", 0.0, 0.3333, 0.4309], ["C", 1.0, 0.5, 0.4174], ["C", 0.1667, 0.8333, 0.4174], ["C", 0.0, 0.0, 0.4174], ["C", 0.1667, 0.3333, 0.4174], ["C", 0.3333, 0.6667, 0.4174], ["C", 0.3333, 0.1667, 0.4174], ["C", 0.5, 0.5, 0.4174], ["C", 0.6667, 0.8333, 0.4174], ["C", 0.5, 1.0, 0.4174], ["C", 0.6667, 0.3333, 0.4174], ["C", 0.8333, 0.6667, 0.4174], ["C", 0.8333, 0.1667, 0.4174], ["Si", 1.0, 0.5, 0.3763], ["Si", 0.1667, 0.8333, 0.3763], ["Si", 0.0, 0.0, 0.3763], ["Si", 0.1667, 0.3333, 0.3763], ["Si", 0.3333, 0.6667, 0.3763], ["Si", 0.3333, 0.1667, 0.3763], ["Si", 0.5, 0.5, 0.3763], ["Si", 0.6667, 0.8333, 0.3763], ["Si", 0.5, 1.0, 0.3763], ["Si", 0.6667, 0.3333, 0.3763], ["Si", 0.8333, 0.6667, 0.3763], ["Si", 0.8333, 0.1667, 0.3763], ["C", 0.1667, 0.6667, 0.3626], ["C", 0.3333, 0.0, 0.3626], ["C", 0.1667, 0.1667, 0.3626], ["C", 0.3333, 0.5, 0.3626], ["C", 0.5, 0.8333, 0.3626], ["C", 0.5, 0.3333, 0.3626], ["C", 0.6667, 0.6667, 0.3626], ["C", 0.8333, 0.0, 0.3626], ["C", 0.6667, 0.1667, 0.3626], ["C", 0.8333, 0.5, 0.3626], ["C", 0.0, 0.8333, 0.3626], ["C", 0.0, 0.3333, 0.3626], ["H", 0.1667, 0.6667, 0.3393], ["H", 0.3333, 0.0, 0.3393], ["H", 0.1667, 0.1667, 0.3393], ["H", 0.3333, 0.5, 0.3393], ["H", 0.5, 0.8333, 0.3393], ["H", 0.5, 0.3333, 0.3393], ["H", 0.6667, 0.6667, 0.3393], ["H", 0.8333, 0.0, 0.3393], ["H", 0.6667, 0.1667, 0.3393], ["H", 0.8333, 0.5, 0.3393], ["H", 0.0, 0.8333, 0.3393], ["H", 0.0, 0.3333, 0.3393], ["Si", 0.9999, 0.4983, 0.9998], ["Si", 0.167, 0.8324, 0.0002], ["Si", 0.9998, 0.9971, 0.0018], ["Si", 0.1651, 0.3296, 0.0005], ["Si", 0.3338, 0.6688, 0.0013], ["Si", 0.3316, 0.1637, 0.0004], ["Si", 0.5004, 0.4969, 0.0013], ["Si", 0.6635, 0.8348, 0.9977], ["Si", 0.4987, 0.0005, 0.0002], ["Si", 0.6696, 0.3323, 0.0008], ["Si", 0.835, 0.6662, 0.9994], ["Si", 0.8363, 0.16, 0.9973], ["C", 0.166, 0.6653, 0.0137], ["C", 0.3328, 0.9989, 0.0138], ["C", 0.166, 0.1648, 0.014], ["C", 0.3336, 0.499, 0.0136], ["C", 0.4999, 0.8344, 0.0138], ["C", 0.5013, 0.3312, 0.0142], ["C", 0.6663, 0.667, 0.012], ["C", 0.8324, 0.9964, 0.0133], ["C", 0.6708, 0.1656, 0.0124], ["C", 0.834, 0.4994, 0.0135], ["C", 0.0001, 0.8317, 0.0145], ["C", 0.9984, 0.3299, 0.0127], ["Si", 0.1664, 0.6666, 0.0546], ["Si", 0.333, 0.9996, 0.0546], ["Si", 0.1664, 0.1662, 0.0548], ["Si", 0.3332, 0.4998, 0.0547], ["Si", 0.5002, 0.8337, 0.0545], ["Si", 0.5003, 0.3329, 0.0549], ["Si", 0.6668, 0.6673, 0.0539], ["Si", 0.8326, 0.9993, 0.0543], ["Si", 0.6682, 0.1665, 0.054], ["Si", 0.8335, 0.5, 0.0545], ["Si", 0.9999, 0.8329, 0.0549], ["Si", 0.9989, 0.332, 0.0541], ["C", 0.1667, 0.5, 0.0682], ["C", 0.3333, 0.8333, 0.0682], ["C", 0.1667, 1.0, 0.0682], ["C", 0.3333, 0.3333, 0.0682], ["C", 0.5, 0.6667, 0.0682], ["C", 0.5, 0.1667, 0.0682], ["C", 0.6667, 0.5, 0.0682], ["C", 0.8333, 0.8333, 0.0682], ["C", 0.6667, 1.0, 0.0682], ["C", 0.8333, 0.3333, 0.0682], ["C", 0.0, 0.6667, 0.0682], ["C", 0.0, 0.1667, 0.0682], ["Si", 0.1667, 0.5, 0.1093], ["Si", 0.3333, 0.8333, 0.1093], ["Si", 0.1667, 1.0, 0.1093], ["Si", 0.3333, 0.3333, 0.1093], ["Si", 0.5, 0.6667, 0.1093], ["Si", 0.5, 0.1667, 0.1093], ["Si", 0.6667, 0.5, 0.1093], ["Si", 0.8333, 0.8333, 0.1093], ["Si", 0.6667, 1.0, 0.1093], ["Si", 0.8333, 0.3333, 0.1093], ["Si", 0.0, 0.6667, 0.1093], ["Si", 0.0, 0.1667, 0.1093], ["C", 0.1667, 0.6667, 0.123], ["C", 0.3333, 0.0, 0.123], ["C", 0.1667, 0.1667, 0.123], ["C", 0.3333, 0.5, 0.123], ["C", 0.5, 0.8333, 0.123], ["C", 0.5, 0.3333, 0.123], ["C", 0.6667, 0.6667, 0.123], ["C", 0.8333, 0.0, 0.123], ["C", 0.6667, 0.1667, 0.123], ["C", 0.8333, 0.5, 0.123], ["C", 0.0, 0.8333, 0.123], ["C", 0.0, 0.3333, 0.123], ["Si", 0.1667, 0.6667, 0.164], ["Si", 0.3333, 0.0, 0.164], ["Si", 0.1667, 0.1667, 0.164], ["Si", 0.3333, 0.5, 0.164], ["Si", 0.5, 0.8333, 0.164], ["Si", 0.5, 0.3333, 0.164], ["Si", 0.6667, 0.6667, 0.164], ["Si", 0.8333, 0.0, 0.164], ["Si", 0.6667, 0.1667, 0.164], ["Si", 0.8333, 0.5, 0.164], ["Si", 0.0, 0.8333, 0.164], ["Si", 0.0, 0.3333, 0.164], ["C", 1.0, 0.5, 0.1775], ["C", 0.1667, 0.8333, 0.1775], ["C", 0.0, 0.0, 0.1775], ["C", 0.1667, 0.3333, 0.1775], ["C", 0.3333, 0.6667, 0.1775], ["C", 0.3333, 0.1667, 0.1775], ["C", 0.5, 0.5, 0.1775], ["C", 0.6667, 0.8333, 0.1775], ["C", 0.5, 1.0, 0.1775], ["C", 0.6667, 0.3333, 0.1775], ["C", 0.8333, 0.6667, 0.1775], ["C", 0.8333, 0.1667, 0.1775], ["Si", 1.0, 0.5, 0.2186], ["Si", 0.1667, 0.8333, 0.2186], ["Si", 0.0, 0.0, 0.2186], ["Si", 0.1667, 0.3333, 0.2186], ["Si", 0.3333, 0.6667, 0.2186], ["Si", 0.3333, 0.1667, 0.2186], ["Si", 0.5, 0.5, 0.2186], ["Si", 0.6667, 0.8333, 0.2186], ["Si", 0.5, 1.0, 0.2186], ["Si", 0.6667, 0.3333, 0.2186], ["Si", 0.8333, 0.6667, 0.2186], ["Si", 0.8333, 0.1667, 0.2186], ["C", 0.1667, 0.6667, 0.2323], ["C", 0.3333, 0.0, 0.2323], ["C", 0.1667, 0.1667, 0.2323], ["C", 0.3333, 0.5, 0.2323], ["C", 0.5, 0.8333, 0.2323], ["C", 0.5, 0.3333, 0.2323], ["C", 0.6667, 0.6667, 0.2323], ["C", 0.8333, 0.0, 0.2323], ["C", 0.6667, 0.1667, 0.2323], ["C", 0.8333, 0.5, 0.2323], ["C", 0.0, 0.8333, 0.2323], ["C", 0.0, 0.3333, 0.2323], ["H", 0.1667, 0.6667, 0.2556], ["H", 0.3333, 0.0, 0.2556], ["H", 0.1667, 0.1667, 0.2556], ["H", 0.3333, 0.5, 0.2556], ["H", 0.5, 0.8333, 0.2556], ["H", 0.5, 0.3333, 0.2556], ["H", 0.6667, 0.6667, 0.2556], ["H", 0.8333, 0.0, 0.2556], ["H", 0.6667, 0.1667, 0.2556], ["H", 0.8333, 0.5, 0.2556], ["H", 0.0, 0.8333, 0.2556], ["H", 0.0, 0.3333, 0.2556], ["O", 0.9671, 0.8641, 0.9152], ["Al", 0.4882, 0.3189, 0.95], ["O", 0.1791, 0.0144, 0.6774], ["O", 0.8115, 0.2513, 0.746], ["N", 0.34, 0.1822, 0.6338], ["O", 0.9815, 0.5544, 0.739], ["O", 0.623, 0.4924, 0.6811], ["O", 0.655, 0.8498, 0.9626], ["O", 0.8589, 0.4735, 0.9104], ["O", 0.4421, 0.815, 0.9062], ["O", 0.2436, 0.5982, 0.8656], ["O", 0.5471, 0.3259, 0.9156], ["Zr", 0.1623, 0.3658, 0.8768], ["Al", 0.0067, 0.8307, 0.9502], ["Zr", 0.5913, 0.7269, 0.8881], ["N", 0.7466, 0.4519, 0.787], ["O", 0.5483, 0.8832, 0.794], ["O", 0.082, 0.2045, 0.9068], ["Al", 0.5163, 0.3353, 0.6522], ["Al", 0.3249, 0.4058, 0.8128], ["O", 0.406, 0.0785, 0.7304], ["Al", 0.562, 0.3104, 0.7786], ["N", 0.6705, 0.3367, 0.6326], ["Zr", 0.3719, 0.5611, 0.7075], ["O", 0.5012, 0.0083, 0.9648], ["O", 0.9971, 0.4954, 0.9648], ["Al", 0.5755, 0.7432, 0.8094], ["Zr", 0.9282, 0.698, 0.8843], ["Al", 0.3423, 0.0264, 0.6565], ["O", 0.9675, 0.6927, 0.7995], ["Zr", 0.1697, 0.7127, 0.7239], ["O", 0.1403, 0.2817, 0.7978], ["Al", 0.795, 0.6438, 0.7792], ["O", 0.5389, 0.1405, 0.787], ["O", 0.7385, 0.9183, 0.9079], ["O", 0.2953, 0.8095, 0.8256], ["N", 0.2006, 0.1441, 0.7399], ["O", 0.1626, 0.5047, 0.9162], ["O", 0.5919, 0.3397, 0.7385], ["Zr", 0.0043, 0.9922, 0.7192], ["N", 0.9788, 0.288, 0.8528], ["N", 0.169, 0.8296, 0.6328], ["O", 0.7863, 0.371, 0.6957], ["N", 0.4829, 0.0033, 0.6323], ["Al", 0.2138, 0.1915, 0.7779], ["O", 0.8666, 0.5018, 0.8532], ["O", 0.3368, 0.8552, 0.6797], ["O", 0.1878, 0.5615, 0.6934], ["O", 0.0017, 0.1133, 0.6871], ["O", 0.6556, 0.1459, 0.843], ["Al", 0.625, 0.0739, 0.8086], ["Al", 0.9762, 0.2709, 0.8129], ["O", 0.8433, 0.1373, 0.9614], ["Al", 0.702, 0.3244, 0.9265], ["O", 0.1564, 0.8326, 0.9651], ["O", 0.0993, 0.8601, 0.7293], ["Al", 0.3503, 0.6913, 0.8365], ["Zr", 0.1478, 0.8558, 0.8165], ["O", 0.9748, 0.4262, 0.7979], ["O", 0.8335, 0.6906, 0.6302], ["O", 0.0128, 0.0043, 0.6301], ["Zr", 0.1715, 0.6531, 0.6552], ["Zr", 0.8162, 0.5733, 0.7078], ["O", 0.4769, 0.1994, 0.6813], ["Al", 0.4498, 0.8613, 0.7602], ["Zr", 0.537, 0.905, 0.6611], ["O", 0.1713, 0.33, 0.9649], ["Al", 0.2462, 0.99, 0.7515], ["Al", 0.8847, 0.5126, 0.816], ["O", 0.994, 0.4886, 0.6321], ["Al", 0.8783, 0.4158, 0.7645], ["Zr", 0.9293, 0.0508, 0.9295], ["O", 0.3393, 0.1752, 0.9653], ["O", 0.3998, 0.3206, 0.7903], ["Zr", 0.6013, 0.9764, 0.9327], ["O", 0.6577, 0.3344, 0.9646], ["O", 0.3638, 0.7052, 0.7366], ["O", 0.0215, 0.677, 0.6838], ["O", 0.3173, 0.3564, 0.6836], ["O", 0.7057, 0.7121, 0.7983], ["O", 0.53, 0.714, 0.6824], ["Zr", 0.162, 0.1978, 0.6576], ["O", 0.2757, 0.8451, 0.7634], ["O", 0.4274, 0.5477, 0.9059], ["Zr", 0.0142, 0.8439, 0.6565], ["O", 0.7333, 0.6711, 0.8787], ["O", 0.6528, 0.8311, 0.6313], ["O", 0.0533, 0.8328, 0.8538], ["O", 0.8354, 0.1665, 0.6296], ["O", 0.4155, 0.4566, 0.7355], ["O", 0.3374, 0.6667, 0.9654], ["Zr", 0.3225, 0.503, 0.9443], ["Zr", 0.7948, 0.2816, 0.8704], ["N", 0.7164, 0.1747, 0.91], ["O", 0.5171, 0.4948, 0.6308], ["O", 0.7973, 0.6673, 0.7419], ["O", 0.5401, 0.7659, 0.8469], ["O", 0.8392, 0.7749, 0.6857], ["O", 0.003, 0.9869, 0.9654], ["O", 0.8528, 0.6792, 0.9643], ["O", 0.3857, 0.5928, 0.8082], ["O", 0.1935, 0.023, 0.789], ["O", 0.6073, 0.9912, 0.7415], ["Al", 0.7826, 0.0815, 0.7586], ["O", 0.8104, 0.1255, 0.7968], ["Zr", 0.7988, 0.2935, 0.6559], ["Zr", 0.6604, 0.6688, 0.6577], ["Zr", 0.6204, 0.1726, 0.7184], ["O", 0.11, 0.7059, 0.9086], ["O", 0.4873, 0.4768, 0.9646], ["O", 0.8834, 0.0052, 0.7484], ["Zr", 0.3926, 0.2726, 0.7169], ["Al", 0.0231, 0.5395, 0.9294], ["O", 0.339, 0.6736, 0.6311], ["Al", 0.2606, 0.6887, 0.8987], ["O", 0.2994, 0.3661, 0.8491], ["O", 0.6717, 0.0936, 0.6818], ["O", 0.1576, 0.3352, 0.6295]]}, "definitions": "The barrier for holes is the channel's valence edge less the insulator's, and that for electrons is the insulator's conduction edge less the channel's. By our own rule, the glass's valence edge passes over one filled level for every 20 anions, which in oxides usually puts it 0.2 to 0.7 eV under the highest, and with nitrogen can put it further. Its conduction edge passes over up to as many empty levels that are spread over fewer than ten atoms.", "run_times": ["r²SCAN and HSE06 on the channel's crystal (8 atoms): 8 s on 16 vCPUs (Intel Xeon).", "melt, quench and vibrations of the glass with PET-MAD, 6 runs (112 atoms): 887 to 1,583 s each on 4 vCPUs (AMD EPYC, Intel Xeon).", "r²SCAN relaxation of the glass in the DFT code, 6 runs (112 atoms): 114 to 957 s each on 16 vCPUs (AMD EPYC).", "levels of the glass in the DFT code, once with HSE06 and twice with dielectric-dependent PBE0, 6 runs (112 atoms): 192 to 459 s each on 16 vCPUs (AMD EPYC, Intel Xeon).", "melt and quench of the insulator on the channel with PET-MAD, 10 runs (286 atoms): 1,195 to 3,772 s each on 16 vCPUs (AMD EPYC).", "r²SCAN relaxation of the stack in the DFT code, 10 runs (382 atoms): 178 to 679 s each on 16 vCPUs (AMD EPYC, Intel Xeon)."]}